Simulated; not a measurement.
{"material": "amorphous SiO₂/largely crystalline HfO₂ with an oxide layer of Po, at 3.6×10¹⁴ cations/cm²", "family": "thinner and thicker dipole layers between amorphous silica and largely crystalline hafnia", "design": {"dopant": "Po", "codopant": null, "share": 50, "cations": 4}, "added_cations_1e14_per_cm2": {"Po": 3.63}, "method": "Learned potentials made this structure. NEP89 quenched the two films, and PET-MAD relaxed them, and then, with every mass set to 25 u, melted the middle of the stack at 5000 K, held it at 3200 K for 4.5 ps, cooled it to 1400 K in 9 ps and then to 100 K, and relaxed it. r²SCAN at 500 eV (PAW, Γ point, dipole correction) then relaxed it for up to 12 steps, towards 0.12 eV/Å. Atoms tagged 0 stayed where the potentials put them, and those tagged 2 moved as one body. The undoped stacks' and crystalline oxides' values were calculated beforehand in the DFT code, with the same PAW files. A threshold shift is the vacuum step of a blank, which is the same stack with a layer of HfO₂, less this stack's. The blank's layer has as many cations as this one. What HSE06 adds to the blank is taken from a blank with eight. No cell was tested for whether bonds still join the silica to the hafnia.", "check_against_measurements": "At this dose the method failed its check. With La, Al and Y, mean shifts from the blank were 0.165 V off, where predicting no shift gives 0.166, though the three came out in the measured order. From the stack with no layer, which wasn't the check's zero, they were 0.05 V off. The measured values were interpolated or scaled from other doses, and the other elements and quantities are unchecked at this one. No measured shift was compared for Po.", "limits": "There is no silicon channel, gate metal or fixed charge, and the layer was put at the interface by hand. The potentials have no explicit long-range electrostatics. PET-MAD's energies favour large dipoles more than r²SCAN's do, so it probably exaggerates differences between layers. The slab's free faces can set its gap. The melt's height is fixed by an assumed volume for each oxide, which the added thickness mostly repeats.", "note": "This is one small glass. Its step scatters from glass to glass by 0.6 to 1.2 V, depending on the layer, so only the mean of many is a prediction. A state's shares are as the DFT code divides it among the atoms, and another division would give other shares.", "zero_of_the_shifts": "The blank only adds HfO₂ to HfO₂, which should shift nothing, yet its vacuum step lies 0.21 ± 0.05 V from that of the stack with no layer, for an unknown cause. So the zero of these shifts is unsure by about that much, and those from the blank were mostly more negative than the measured ones.", "threshold_shift_of_all_cells_V": {"mean": -0.795, "standard_error": 0.072, "cells": 125, "mean_from_the_stack_with_no_layer": -0.567}, "r2SCAN": {"vacuum_step_hafnia_less_silica_eV": -0.475, "slab_gap_eV": 3.228, "highest_filled_state_shares": {"Si": 0.0, "O": 0.94, "Hf": 0.06, "Po": 0.0}, "lowest_empty_state_shares": {"Si": 0.04, "O": 0.49, "Hf": 0.01, "Po": 0.47}, "threshold_shift_V": -0.592, "largest_force_left_eV_per_angstrom": 0.206, "dopants": {"Po": {"effective_coordination_number": 3.51, "oxygen_bond_angstrom": 2.038, "share_of_its_oxygens_on_Si": 0.64, "share_of_its_oxygens_on_Hf": 0.36}}, "Si_O_Si_bridges": 40, "oxygens_on_one_Si": 16, "O_O_bonds": 0}, "structure_from_the_learned_potentials": {"cell_angstrom": [10.5, 10.5, 28.0], "elements": "Si Si Si O O Si O Si O O O O O Si O Si O Si O O O Si O O Si O O O O O Si Si Si O Si Si O Si O O O O Si O Si O O O O O Si Si O O O Si Si O O O Si O O Si O O O O O O O O Hf O O O Hf O O O O O O O O O O O Hf Hf O O O O Hf O Hf Hf Hf Hf Hf O O O O Hf O Hf O Hf Hf O O O O Hf O O Hf O Hf Hf Hf O O Hf Hf O Hf Hf O O O O Hf O O O O O O O O O Po O O O Po Po O O Po O O O", "tags": "100000100111101010100010000011111100110000011010001111111110111101101000122212212212222111111221112121211212122211211122211221112212212111221221111111111111", "positions_angstrom": [[3.06, 5.515, 14.009], [4.351, 6.326, 8.769], [2.448, 8.462, 7.92], [2.838, 4.144, 6.08], [7.627, 9.33, 5.222], [5.653, 1.527, 7.669], [5.085, 0.845, 9.03], [7.677, 0.293, 5.916], [6.146, 0.677, 6.35], [8.683, 3.405, 11.808], [8.932, 2.66, 16.863], [3.71, 6.337, 10.253], [4.665, 5.91, 13.924], [7.079, 5.138, 6.022], [4.042, 9.06, 13.148], [1.261, 4.443, 6.33], [2.605, 3.978, 10.179], [0.442, 7.311, 6.27], [4.676, 9.069, 10.468], [1.574, 8.473, 6.536], [0.241, 3.421, 5.528], [9.214, 2.897, 5.845], [9.178, 6.099, 12.084], [8.537, 1.519, 5.186], [8.112, 7.9, 5.852], [5.745, 7.101, 8.61], [7.882, 7.853, 7.473], [10.353, 6.924, 7.721], [0.141, 3.275, 10.138], [10.372, 1.429, 12.042], [0.334, 7.21, 9.257], [0.674, 1.065, 13.428], [8.678, 7.286, 11.113], [0.791, 5.854, 9.992], [7.291, 6.694, 8.462], [4.309, 4.074, 6.758], [8.05, 8.557, 11.848], [1.573, 7.274, 15.934], [3.362, 9.729, 8.268], [4.557, 2.524, 7.07], [8.149, 4.062, 5.46], [8.451, 0.153, 7.334], [8.473, 1.536, 8.202], [10.147, 0.845, 14.652], [4.039, 10.289, 9.616], [7.405, 5.312, 7.614], [1.501, 8.336, 9.218], [3.285, 7.091, 7.834], [7.002, 2.208, 8.272], [9.685, 7.836, 5.418], [7.14, 10.112, 15.379], [8.655, 4.734, 12.774], [9.881, 7.967, 10.288], [2.55, 5.348, 12.458], [7.872, 6.508, 9.929], [9.627, 2.35, 10.962], [5.649, 5.698, 12.653], [8.92, 1.431, 9.79], [7.036, 4.963, 13.039], [4.376, 4.826, 8.193], [3.407, 5.004, 11.136], [8.304, 6.207, 17.214], [5.894, 7.129, 11.965], [1.143, 4.337, 9.541], [0.984, 4.418, 7.949], [2.891, 0.309, 10.683], [4.8, 4.72, 19.214], [9.368, 2.627, 7.443], [6.622, 8.988, 14.332], [7.318, 6.586, 5.288], [1.026, 5.926, 5.692], [5.529, 4.662, 5.832], [3.592, 6.354, 18.61], [3.664, 6.286, 20.992], [6.151, 1.039, 22.751], [3.664, 9.785, 20.994], [6.614, 6.237, 18.49], [6.194, 6.286, 20.794], [0.946, 6.282, 20.815], [4.922, 1.136, 19.185], [6.15, 4.537, 22.748], [3.352, 1.032, 22.812], [2.2, 1.056, 19.214], [8.591, 8.033, 22.814], [0.906, 4.532, 22.771], [6.151, 8.042, 22.744], [8.92, 2.779, 21.0], [10.093, 1.563, 18.982], [5.872, 9.863, 18.622], [2.795, 2.378, 15.655], [10.015, 7.628, 19.118], [9.932, 4.385, 19.255], [8.528, 9.774, 16.137], [6.193, 9.793, 20.79], [2.203, 6.283, 22.395], [3.024, 4.218, 14.917], [0.635, 5.918, 18.518], [5.13, 2.916, 18.28], [10.038, 1.03, 21.295], [1.872, 9.71, 18.67], [7.444, 9.784, 22.379], [4.98, 7.901, 19.24], [0.948, 9.784, 20.814], [0.002, 7.126, 16.289], [2.14, 6.776, 14.493], [2.202, 2.781, 22.394], [7.34, 0.974, 18.542], [10.035, 4.53, 21.297], [2.208, 7.768, 19.083], [7.444, 6.283, 22.381], [2.203, 9.783, 22.395], [8.92, 9.781, 20.998], [1.2, 1.806, 16.749], [9.428, 4.562, 14.167], [6.195, 2.782, 20.792], [8.35, 2.612, 18.852], [0.381, 4.508, 17.005], [3.633, 0.604, 15.137], [7.443, 2.78, 22.381], [3.351, 8.033, 22.811], [4.782, 4.535, 21.275], [1.413, 2.796, 18.686], [9.126, 8.206, 17.459], [0.948, 2.777, 20.812], [3.666, 2.784, 20.996], [9.114, 4.615, 16.147], [9.929, 0.905, 16.603], [5.162, 6.348, 17.26], [4.781, 8.037, 21.273], [4.783, 1.035, 21.275], [1.981, 8.846, 16.115], [0.907, 8.034, 22.772], [8.59, 4.53, 22.812], [2.161, 4.808, 19.12], [10.036, 8.033, 21.297], [3.224, 3.002, 17.658], [3.823, 9.73, 17.749], [1.781, 2.115, 13.888], [0.907, 1.034, 22.772], [8.593, 1.029, 22.813], [7.249, 1.085, 14.68], [8.921, 6.282, 21.002], [3.35, 4.534, 22.81], [2.313, 6.335, 17.019], [4.034, 9.269, 15.728], [7.318, 8.315, 18.357], [0.085, 9.76, 17.678], [6.001, 10.102, 16.543], [6.138, 2.825, 14.564], [2.502, 9.093, 11.832], [7.011, 4.072, 18.357], [5.057, 2.532, 16.221], [6.095, 9.136, 12.264], [7.169, 4.102, 15.564], [4.908, 4.606, 11.661], [1.32, 10.066, 13.126]]}, "structure_after_r2SCAN": {"cell_angstrom": [10.5, 10.5, 28.0], "elements": "Si Si Si O O Si O Si O O O O O Si O Si O Si O O O Si O O Si O O O O O Si Si Si O Si Si O Si O O O O Si O Si O O O O O Si Si O O O Si Si O O O Si O O Si O O O O O O O O Hf O O O Hf O O O O O O O O O O O Hf Hf O O O O Hf O Hf Hf Hf Hf Hf O O O O Hf O Hf O Hf Hf O O O O Hf O O Hf O Hf Hf Hf O O Hf Hf O Hf Hf O O O O Hf O O O O O O O O O Po O O O Po Po O O Po O O O", "tags": "100000100111101010100010000011111100110000011010001111111110111101101000122212212212222111111221112121211212122211211122211221112212212111221221111111111111", "positions_angstrom": [[2.949, 4.888, 13.905], [4.351, 6.326, 8.769], [2.448, 8.462, 7.92], [2.838, 4.144, 6.08], [7.627, 9.33, 5.222], [5.653, 1.527, 7.669], [5.081, 0.837, 9.019], [7.677, 0.293, 5.916], [6.146, 0.677, 6.35], [8.55, 3.451, 11.645], [8.634, 2.193, 16.775], [3.679, 6.23, 10.253], [4.408, 5.682, 13.829], [7.079, 5.138, 6.022], [3.819, 8.912, 13.106], [1.261, 4.443, 6.33], [2.659, 3.838, 9.967], [0.442, 7.311, 6.27], [4.793, 9.028, 10.425], [1.574, 8.473, 6.536], [0.241, 3.421, 5.528], [9.214, 2.897, 5.845], [9.014, 6.074, 12.199], [8.537, 1.519, 5.186], [8.112, 7.9, 5.852], [5.745, 7.101, 8.61], [7.882, 7.853, 7.473], [10.353, 6.924, 7.721], [0.195, 3.186, 10.2], [10.089, 1.402, 12.13], [0.336, 7.14, 9.28], [0.328, 0.877, 13.491], [8.636, 7.239, 11.15], [0.805, 5.774, 10.001], [7.291, 6.694, 8.462], [4.309, 4.074, 6.758], [7.914, 8.535, 11.748], [1.14, 6.541, 15.774], [3.362, 9.729, 8.268], [4.557, 2.524, 7.07], [8.149, 4.062, 5.46], [8.451, 0.153, 7.334], [8.473, 1.536, 8.202], [9.788, 0.379, 14.622], [4.098, 10.227, 9.624], [7.405, 5.312, 7.614], [1.495, 8.286, 9.214], [3.285, 7.091, 7.834], [7.002, 2.208, 8.272], [9.685, 7.836, 5.418], [6.691, 9.665, 15.485], [8.49, 4.64, 12.773], [9.932, 7.862, 10.395], [2.513, 4.788, 12.329], [7.908, 6.478, 9.905], [9.546, 2.349, 10.96], [5.53, 5.532, 12.658], [8.92, 1.411, 9.766], [6.898, 4.838, 13.117], [4.376, 4.826, 8.193], [3.44, 4.788, 11.009], [7.918, 5.712, 17.242], [5.788, 6.977, 12.003], [1.149, 4.251, 9.527], [0.984, 4.418, 7.949], [2.938, 0.228, 10.706], [4.352, 4.1, 19.212], [9.368, 2.627, 7.443], [6.392, 8.493, 14.39], [7.318, 6.586, 5.288], [1.026, 5.926, 5.692], [5.529, 4.662, 5.832], [3.176, 5.704, 18.568], [3.083, 5.672, 20.987], [5.57, 0.425, 22.746], [3.083, 9.171, 20.988], [6.208, 5.681, 18.517], [5.612, 5.672, 20.789], [0.365, 5.668, 20.81], [4.347, 0.4, 19.201], [5.569, 3.923, 22.743], [2.77, 0.418, 22.807], [1.719, 0.415, 19.286], [8.01, 7.419, 22.809], [0.324, 3.918, 22.766], [5.57, 7.428, 22.739], [8.339, 2.165, 20.994], [9.584, 0.895, 18.914], [5.242, 9.176, 18.612], [2.535, 1.906, 15.776], [9.534, 7.132, 19.114], [9.446, 3.842, 19.244], [8.08, 9.389, 16.286], [5.612, 9.179, 20.785], [1.621, 5.669, 22.39], [3.332, 3.544, 14.71], [0.218, 5.391, 18.59], [4.914, 2.217, 18.432], [9.457, 0.416, 21.289], [1.35, 9.061, 18.837], [6.862, 9.17, 22.374], [4.455, 7.327, 19.224], [0.366, 9.17, 20.808], [-0.443, 6.505, 16.194], [1.708, 5.748, 14.47], [1.621, 2.167, 22.389], [6.62, 0.876, 18.418], [9.454, 3.916, 21.292], [1.694, 7.071, 19.097], [6.862, 5.669, 22.376], [1.621, 9.169, 22.39], [8.339, 9.167, 20.992], [0.853, 1.34, 16.794], [9.242, 4.274, 14.138], [5.614, 2.168, 20.786], [8.035, 2.196, 18.732], [0.04, 4.012, 17.031], [3.109, 0.092, 15.251], [6.862, 2.166, 22.375], [2.77, 7.419, 22.806], [4.201, 3.921, 21.27], [1.093, 2.183, 18.735], [8.69, 7.673, 17.432], [0.367, 2.163, 20.807], [3.085, 2.17, 20.99], [8.842, 4.221, 16.096], [9.63, 0.404, 16.597], [4.783, 5.772, 17.261], [4.2, 7.423, 21.268], [4.202, 0.421, 21.269], [1.537, 8.103, 15.536], [0.326, 7.42, 22.766], [8.008, 3.916, 22.807], [1.717, 4.22, 19.131], [9.455, 7.419, 21.292], [2.91, 2.352, 17.773], [3.199, 8.995, 17.678], [1.348, 1.933, 14.106], [0.326, 0.42, 22.766], [8.012, 0.415, 22.808], [6.697, 0.591, 14.692], [8.34, 5.668, 20.997], [2.768, 3.92, 22.804], [1.922, 5.817, 16.988], [3.51, 8.713, 15.662], [6.875, 7.803, 18.36], [-0.187, 9.146, 17.552], [5.5, 9.527, 16.585], [5.756, 2.47, 14.676], [2.343, 9.072, 11.765], [6.639, 3.631, 18.446], [4.783, 1.991, 16.32], [5.983, 8.939, 12.363], [6.871, 3.721, 15.591], [4.939, 4.451, 11.55], [1.113, 9.998, 12.981]]}, "run_times": ["melt and quench of 2 cells with the learned potential PET-MAD, 64 runs (156 atoms): 1,996 to 5,693 s each on 4 vCPUs (AMD EPYC, Intel Xeon).", "r²SCAN relaxation, 128 runs (156 atoms): 351 to 2,498 s each on 16 vCPUs (AMD EPYC, Intel Xeon).", "HSE06 single point, 4 runs (156 atoms): 860 to 1,402 s each on 16 vCPUs (AMD EPYC, Intel Xeon)."]}